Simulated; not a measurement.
{"formula": "Bi2MgHfO6", "space_group": "P2_1/c", "property": "phonon spectrum", "method": {"name": "harmonic phonons by finite displacements in r²SCAN", "program": "The DFT code for the forces and phonopy 4.13 for the interpolation, with our own scripts for the force constants and sums", "known_error": "In our tests of r²SCAN on insulators without moments, the highest optical frequency at Γ, without any longitudinal shift, was typically 1.3% from the measured one (91 crystals) and the entropy at 298 K 1.2% (62), with nine in ten within about 6 and 4%, but one soft polar mode was 30% too low."}, "notes": ["The force constants are from frozen waves at 8 distinct wavevectors, on a superlattice that is at least 11 Å across.", "The LO–TO splitting is from Born charges and ε∞ found by perturbation theory with r²SCAN.", "The sums over the modes are given whether or not the crystal survives to each temperature, and leave out anharmonicity and thermal expansion.", "An instability between the calculated wavevectors could be missed, as could a weak one to a uniform strain.", "The Debye temperature is that of a Debye spectrum with the same mean frequency, and can lie far from the usual one, which rests on the sound waves.", "The dispersion's lines are in the reciprocal axes of the conventional cell, and run from Γ up to the wave that doubles the primitive cell. A point with * is interpolated, which is least sure for the lowest branches, and can make a real mode imaginary. At ζ = 0 the longitudinal modes have their shift for that direction.", "Wavevectors q are in the reciprocal axes of the conventional cell.", "The vibrations are calculated without spin–orbit coupling, which can shift them with such heavy atoms.", "The remaining notes are on the crystal's structure and ground state.", "With spin–orbit coupling a gap in r²SCAN is usually too narrow, so it needn't be nearer the real one than the gap without."], "values": {"has_imaginary_modes": false, "highest_frequency_cm-1": 659, "optical_frequencies_at_gamma_cm-1": [58, 65, 68, 69, 72, 79, 81, 107, 108, 112, 120, 122, 132, 137, 140, 191, 193, 204, 212, 216, 218, 237, 246, 253, 269, 283, 286, 294, 296, 301, 303, 309, 318, 323, 333, 337, 343, 351, 365, 382, 391, 396, 431, 437, 447, 450, 458, 478, 483, 483, 487, 510, 514, 523, 564, 646, 649], "frequencies_at_zone_boundary_cm-1": {"q = (1/2, 1/2, 1/2)": [28, 28, 53, 53, 67, 67, 73, 73, 75, 75, 123, 123, 124, 124, 136, 136, 143, 143, 180, 180, 205, 205, 214, 214, 223, 223, 250, 250, 263, 263, 284, 284, 304, 304, 329, 329, 329, 329, 355, 355, 362, 362, 390, 390, 426, 426, 446, 446, 462, 462, 486, 486, 503, 503, 536, 536, 570, 570, 651, 651], "q = (1/2, 0, 0)": [37, 46, 50, 55, 64, 67, 68, 75, 78, 89, 90, 100, 126, 131, 138, 149, 152, 153, 165, 182, 195, 200, 214, 233, 241, 245, 247, 252, 252, 274, 288, 293, 301, 309, 313, 318, 322, 326, 339, 344, 348, 359, 400, 407, 410, 418, 426, 446, 473, 478, 496, 496, 501, 508, 520, 548, 555, 575, 655, 659], "q = (0, 1/2, 1/2)": [39, 39, 59, 59, 61, 61, 74, 74, 85, 85, 105, 105, 127, 127, 149, 149, 160, 160, 181, 181, 203, 203, 212, 212, 218, 218, 266, 266, 274, 274, 289, 289, 306, 306, 330, 330, 335, 335, 352, 352, 369, 369, 385, 385, 422, 422, 432, 432, 462, 462, 477, 477, 508, 508, 530, 530, 572, 572, 656, 656], "q = (0, 0, 1/2)": [48, 48, 53, 53, 65, 65, 79, 79, 88, 88, 99, 99, 121, 121, 129, 129, 151, 151, 204, 204, 219, 219, 233, 233, 234, 234, 260, 260, 276, 276, 289, 289, 306, 306, 312, 312, 327, 327, 351, 351, 376, 376, 388, 388, 439, 439, 446, 446, 457, 457, 482, 482, 501, 501, 513, 513, 578, 578, 651, 651], "q = (1/2, 1/2, 0)": [49, 49, 55, 55, 70, 70, 75, 75, 80, 80, 101, 101, 127, 127, 144, 144, 151, 151, 169, 169, 186, 186, 202, 202, 237, 237, 253, 253, 262, 262, 283, 283, 305, 305, 318, 318, 346, 346, 355, 355, 371, 371, 381, 381, 428, 428, 440, 440, 464, 464, 481, 481, 515, 515, 522, 522, 573, 573, 655, 655], "q = (0, 1/2, 0)": [52, 52, 56, 56, 58, 58, 75, 75, 87, 87, 97, 97, 126, 126, 143, 143, 157, 157, 188, 188, 210, 210, 211, 211, 218, 218, 255, 255, 273, 273, 292, 292, 312, 312, 329, 329, 340, 340, 354, 354, 371, 371, 376, 376, 424, 424, 442, 442, 464, 464, 483, 483, 502, 502, 515, 515, 582, 582, 653, 653], "q = (1/2, 0, 1/2)": [54, 54, 57, 57, 59, 59, 70, 70, 80, 80, 101, 101, 123, 123, 134, 134, 150, 150, 157, 157, 200, 200, 226, 226, 230, 230, 241, 241, 282, 282, 296, 296, 305, 305, 324, 324, 336, 336, 349, 349, 355, 355, 379, 379, 420, 420, 447, 447, 469, 469, 487, 487, 512, 512, 536, 536, 565, 565, 655, 655]}, "dispersion_cm-1": {"(ζ, 0, 0)": {"ζ = 0": [0, 0, 0, 59, 65, 69, 72, 79, 81, 91, 107, 108, 112, 122, 132, 137, 138, 148, 193, 202, 212, 216, 217, 237, 246, 253, 258, 269, 283, 286, 294, 296, 301, 304, 309, 323, 323, 333, 343, 351, 365, 382, 391, 396, 431, 436, 444, 447, 458, 478, 483, 483, 487, 491, 514, 523, 564, 592, 646, 649], "ζ = 1/4*": [40, 43, 52, 57, 64, 65, 73, 84, 85, 87, 90, 101, 113, 130, 135, 140, 140, 148, 185, 192, 202, 203, 219, 226, 241, 244, 251, 259, 276, 278, 295, 296, 300, 304, 312, 322, 331, 331, 338, 351, 364, 365, 380, 397, 422, 432, 443, 445, 465, 474, 489, 491, 500, 509, 509, 528, 568, 581, 651, 654], "ζ = 1/2": [37, 46, 50, 55, 64, 67, 68, 75, 78, 89, 90, 100, 126, 131, 138, 149, 152, 153, 165, 182, 195, 200, 214, 233, 241, 245, 247, 252, 252, 274, 288, 293, 301, 309, 313, 318, 322, 326, 339, 344, 348, 359, 400, 407, 410, 418, 426, 446, 473, 478, 496, 496, 501, 508, 520, 548, 555, 575, 655, 659]}, "(0, ζ, 0)": {"ζ = 0": [0, 0, 0, 58, 65, 68, 69, 72, 79, 81, 107, 108, 120, 122, 130, 136, 140, 144, 191, 204, 207, 212, 218, 237, 246, 253, 269, 275, 283, 287, 295, 296, 301, 303, 318, 321, 333, 337, 343, 351, 357, 382, 391, 396, 414, 434, 437, 447, 450, 478, 480, 483, 487, 506, 510, 514, 564, 611, 646, 649], "ζ = 1/4*": [33, 38, 57, 63, 65, 66, 69, 76, 76, 83, 98, 100, 108, 135, 138, 138, 148, 150, 187, 202, 205, 206, 211, 216, 243, 253, 256, 261, 273, 281, 295, 299, 308, 313, 320, 324, 335, 335, 344, 357, 361, 379, 383, 388, 427, 431, 432, 444, 458, 468, 484, 485, 494, 499, 510, 522, 569, 600, 648, 653], "ζ = 1/2": [52, 52, 56, 56, 58, 58, 75, 75, 87, 87, 97, 97, 126, 126, 143, 143, 157, 157, 188, 188, 210, 210, 211, 211, 218, 218, 255, 255, 273, 273, 292, 292, 312, 312, 329, 329, 340, 340, 354, 354, 371, 371, 376, 376, 424, 424, 442, 442, 464, 464, 483, 483, 502, 502, 515, 515, 582, 582, 653, 653]}, "(0, 0, ζ)": {"ζ = 0": [0, 0, 0, 58, 65, 69, 72, 79, 81, 107, 108, 112, 119, 122, 132, 137, 139, 143, 193, 197, 212, 214, 216, 237, 246, 253, 263, 269, 283, 286, 294, 296, 301, 303, 309, 318, 323, 335, 343, 351, 365, 382, 391, 396, 431, 434, 438, 447, 458, 468, 478, 483, 483, 507, 514, 523, 564, 591, 646, 649], "ζ = 1/4*": [30, 30, 48, 55, 62, 66, 73, 81, 82, 97, 100, 112, 118, 119, 131, 137, 143, 149, 199, 200, 213, 217, 220, 233, 249, 251, 252, 269, 278, 279, 287, 295, 303, 305, 313, 315, 323, 330, 348, 353, 365, 385, 387, 393, 434, 436, 442, 446, 457, 462, 481, 483, 489, 509, 511, 520, 569, 587, 648, 651], "ζ = 1/2": [48, 48, 53, 53, 65, 65, 79, 79, 88, 88, 99, 99, 121, 121, 129, 129, 151, 151, 204, 204, 219, 219, 233, 233, 234, 234, 260, 260, 276, 276, 289, 289, 306, 306, 312, 312, 327, 327, 351, 351, 376, 376, 388, 388, 439, 439, 446, 446, 457, 457, 482, 482, 501, 501, 513, 513, 578, 578, 651, 651]}}, "density_of_states": {"bin_width_cm-1": 40, "percent_of_modes": [1, 13, 7, 9, 5, 8, 7, 8, 10, 6, 4, 6, 7, 2, 3, 0, 3]}, "mean_frequency_cm-1": 288, "mean_frequency_by_element_cm-1": {"Bi": 97, "Mg": 299, "Hf": 153, "O": 372}, "debye_temperature_of_the_mean_frequency_K": 552, "widest_gap_cm-1": 35, "branch_groups": [{"branches": 58, "range_cm-1": [0, 611], "kinetic_energy_percent": {"O": 59, "Bi": 21, "Hf": 10, "Mg": 10}}, {"branches": 2, "range_cm-1": [646, 659], "kinetic_energy_percent": {"O": 98}}], "zero_point_energy_meV_per_atom": 53.5, "vibrational_free_energy_meV_per_atom": {"50 K": 53, "100 K": 50, "200 K": 37, "298 K": 16, "600 K": -89, "1000 K": -285}, "vibrational_entropy_J_per_K_mol_atoms": {"50 K": 2.8, "100 K": 7.8, "200 K": 17.3, "298 K": 24.9, "600 K": 40.6, "1000 K": 52.9}, "isochoric_heat_capacity_J_per_K_mol_atoms": {"50 K": 4.8, "100 K": 10.0, "200 K": 17.3, "298 K": 20.7, "600 K": 23.7, "1000 K": 24.5}, "isochoric_specific_heat_at_298_K_J_per_g_K": 0.288, "mean_on_site_force_constant_N_per_m": {"Bi": 179, "Mg": 135, "Hf": 333, "O": 149}, "rms_displacement_along_one_axis_at_298_K_Å": {"Bi": 0.087, "Mg": 0.077, "Hf": 0.068, "O": 0.092}, "rms_displacement_along_one_axis_at_0_K_Å": {"Bi": 0.033, "Mg": 0.051, "Hf": 0.029, "O": 0.06}, "rms_displacement_by_axis_at_298_K_Å": {"Bi": {"a": 0.079, "b": 0.082, "c": 0.092}, "Mg": {"a": 0.078, "b": 0.08, "c": 0.075}, "Hf": {"a": 0.069, "b": 0.07, "c": 0.065}, "O": {"a": 0.088, "b": 0.092, "c": 0.093}}}, "structure": {"cell": {"a": 5.535, "b": 5.847, "c": 9.692, "beta": 124.5}, "sites": [["Bi", "4e", 0.241, 0.0409, 0.7506], ["Mg", "2a", 0, 0, 0], ["Hf", "2d", 0.5, 0, 0.5], ["O", "4e", 0.1339, 0.1878, 0.4473], ["O", "4e", 0.2653, 0.6951, 0.4455], ["O", "4e", 0.3642, 0.0343, 0.2507]], "relaxed_in": "r²SCAN", "starting_structure": "a calculated one from the Alexandria database"}, "ground_state": {"method": "r²SCAN", "program": "dft", "energy_above_hull_meV_per_atom": 48, "magnetic_order": "none"}, "notes_on_the_results": {"notes": ["The optical frequencies at Γ are without the shift of the longitudinal modes, which takes none above the highest.", "The zone's boundary is listed only where a wave doubles the cell. The softest mode there has 71% of its kinetic energy on Bi and 20% on Hf.", "The remaining notes are on the crystal's structure and ground state.", "Without spin–orbit coupling, a wide gap in r²SCAN of an oxide of Bi is typically within about 10% of the measured edge of absorption."]}, "run_times": {"this_property": ["r²SCAN single point (20 atoms, 64 k-points): 28 s on 4 vCPUs (Intel Xeon).", "r²SCAN single point, 144 runs: from 7 s (20 atoms, 64 k-points) to 73 s (40 atoms, 32 k-points) on 16 vCPUs, summing to 57 min.", "r²SCAN DFPT permittivity and Born charges with their ground state (20 atoms, 36 k-points, further k-points of its own for the field's response): 15 s on 16 vCPUs (AMD EPYC).", "phonopy, phonon spectrum and thermal properties from given force constants (20 atoms): 14 s on 4 vCPUs (Intel Xeon).", "phonopy, phonon density of states from given force constants (20 atoms): 5 s on 4 vCPUs (Intel Xeon).", "phonopy, phonon dispersion from given force constants (20 atoms): 2 s on 4 vCPUs (Intel Xeon).", "Together these used 15 vCPU-hours."]}}